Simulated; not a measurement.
{"material": "perovskite YScO₃, stress-free", "wanted": "its permittivity, soft modes and gap, as a capacitor's dielectric", "series": ["perovskite AScO₃, stress-free: A changes", "perovskite YMO₃, stress-free: M changes"], "method": "Plane-wave PAW DFT in VASP 6.6.1 (a patched build, r10), at 0 K and without spin, in a neutral periodic cell, Y₄Sc₄O₁₂. It has a cutoff of 600 eV, mostly the GW potentials, a correction for Pulay stress, and 16 k-points, moved a quarter of a step off Γ. The learned potential PET-MAD searched for distortions from 34 shaken starts, and PBEsol relaxed its lowest minimum. Each functional relaxed the atoms and the lattice itself, and went on downhill wherever a vibration at Γ was unstable, alone or with a strain, whose stiffness was taken from the learned potential. So only distortions with this cell's period were tried. Force constants are by central differences: along all 57 directions in PBEsol, and along the soft and polar ones (8 in r²SCAN+rVV10 and 8 in the LDA) in the others, with PBEsol's between the rest. Optical permittivities and Born charges are by perturbation theory, which VASP doesn't have for meta-GGAs. So each permittivity that is labelled r²SCAN+rVV10 has that functional's structure and forces, but PBEsol's optical part and Born charges on that structure. For fields of 1 MV/cm, the atoms are relaxed at fixed strain under the field's forces on their zero-field Born charges, with the symmetry that the field leaves. Gaps are on a finer mesh through Γ. A hybrid's is for the r²SCAN+rVV10 structure, as PBEsol's gap there plus the hybrid's change from it on a coarse mesh. The dielectric-dependent hybrid is PBE0 with its share of exact exchange set to 1 over PBEsol's mean optical permittivity there.", "definitions": "Permittivities are relative and at fixed strain, for one domain with classical ions at 0 K, and have no part from moving walls, hopping defects or carriers. a, b and c are the conventional axes of the ideal perovskite structure, as this cell deforms them. Where it shears them, values along a, b and c are along the three perpendicular directions that lie nearest to them. A mean is a third of the trace. A numerical range is for every force constant being 0.1 eV/Å² stiffer or softer, and a permittivity is given as over a value where a direction that carries a dipole is too flat to resolve. The permittivity between two fields is the change in electric displacement over the change in field, each applied to the relaxed cell. An axis's soft mode is the lowest transverse vibration that gives at least a tenth of the ions' permittivity along it, or else the one that gives most. Where several give about a tenth, a slight change in the forces can change which that is. A negative frequency is an imaginary one. A polar distortion is one that allows a polarisation which the ions on their ideal sites wouldn't, and may be only a dopant's off-centring. Shifts are from the nearest ideal sites, less the anions' mean shift. Their polarisation has no part from the electrons, and includes that of the atoms that move around a dopant or vacancy, which isn't ferroelectricity. Space groups hold within 0.012 Å, and coordinations are Hoppe's effective ones. A cell's framework is the bonds of the cations on Sc's sites, up to 1.3 times each one's mean length. The cell counts as its phase while it keeps most of the ideal framework's bonds, gains few others, and keeps roughly its shape, so it may be tilted, distorted, or rebuilt around a dopant.", "known_errors": ["Against measurements, where the first method is judged by marks that were set beforehand. In these checks alone, a cell with any polar distortion counts as having a 1/ε of 0, since none of the measured crystals is ferroelectric.", "1/ε of zirconates, hafnates, scandates and like perovskites at room temperature, in r²SCAN+rVV10, PBEsol and the LDA: 22 values are off by a mean 10%, 13% and 11%, or with signs −2.5%, −8% and −2.3% (mark 20%). That passes.", "1/ε between undoped oxides or their axes, in r²SCAN+rVV10, PBEsol and the LDA: 20 changes are off by 23%, 24% and 26% of their mean size (mark 50%); the sign is right in 20, 20 and 20 of 20 (mark 80%). That passes. Scored again afterwards, with each polar cell's own permittivity: 20 changes are off by 24%, 26% and 26% of their mean size; the sign is right in 20, 19 and 20 of 20.", "The permittivity in a field has no check against measurements for such oxides.", "Undoped oxides' soft modes at room temperature, in r²SCAN+rVV10, PBEsol and the LDA: 11 values are off by a mean 17%, 27% and 15%, or with signs −14%, −27% and −9% (mark 15%). That misses.", "Undoped oxides' lattice constants at room temperature, in r²SCAN+rVV10, PBEsol and the LDA: 12 values are off by a mean 0.2%, 0.3% and 1.2%, or with signs −0.2%, −0.3% and −1.2% (mark 0.5%). That passes.", "Undoped oxides' optical permittivity, which for the first method is PBEsol's on its structure, in r²SCAN+rVV10, PBEsol and the LDA: 7 values are off by a mean 15%, 16% and 15%, or with signs 15%, 16% and 15% (mark 10%). That misses.", "Undoped oxides' gaps, mostly optical ones, in HSE06, the dielectric-dependent hybrid, r²SCAN+rVV10, PBEsol and the LDA: 18 values are off by a mean 8%, 6%, 29%, 42% and 40%, or with signs −2.6%, 3.0%, −29%, −42% and −40% (mark 10%); 11 changes are off by 38%, 20%, 38%, 48% and 43% of their mean size (mark 50%); the sign is right in 10, 11, 10, 9 and 10 of 11 (mark 80%). That passes.", "A ferroelectric cell's permittivity is that of one frozen domain. So a dopant or strain that makes it more polar can lower it here, and yet raise it at room temperature, by bringing the Curie point nearer. No such permittivity has a check against measurements.", "A finer k-mesh moved a soft mode's force constant by up to 0.1 eV/Å² in rutile, anatase and SrTiO₃, which is about 3% of a permittivity of 100, and 30% of one of 1,000. Equivalent axes can differ by as much. Four cases were repeated whole on finer meshes, which moved their gaps by under 1%.", "In the first 63 repeats in Quantum ESPRESSO, with other potentials, PBEsol's 1/ε differed by a median 3%. Soft crystals differed more: KTaO₃'s permittivity was about 330 here and 2,500 there, and BaO's 109 and 75.", "The learned potential slightly favours polar forms. Of the first 135 cells that were searched again from another seed, two ended lower, by 1 and 4 meV per formula unit. "], "static_permittivity_along_a_b_c": {"r²SCAN+rVV10": [22.6, 22.6, 32.5], "PBEsol": [23.9, 23.9, 34.3], "LDA": [22.6, 22.6, 30.8]}, "mean_static_permittivity": {"r²SCAN+rVV10": 25.9, "PBEsol": 27.4, "LDA": 25.3}, "principal_static_permittivities": {"r²SCAN+rVV10": [21.0, 24.2, 32.5], "PBEsol": [22.2, 25.6, 34.3], "LDA": [21.0, 24.2, 30.8]}, "optical_permittivity_along_a_b_c": {"PBEsol on the r²SCAN+rVV10 structure": [4.85, 4.85, 4.6], "PBEsol": [4.85, 4.85, 4.59], "LDA": [4.87, 4.87, 4.6]}, "along c (the most polarisable axis in PBEsol)": {"static_permittivity's_numerical_range": {"r²SCAN+rVV10": [31.1, 34.1], "PBEsol": [32.7, 36.2], "LDA": [29.6, 32.2]}, "permittivity_between_fields_of_±1_MV_per_cm": {"r²SCAN+rVV10": 32.9, "PBEsol": 34.3, "LDA": 30.8}, "polarisation_gained_in_each_field_uC_per_cm2": {"r²SCAN+rVV10": [2.82, 2.82], "PBEsol": [2.95, 2.95], "LDA": [2.64, 2.64]}, "energy_stored_in_each_field_J_per_cm3": {"r²SCAN+rVV10": [1.44, 1.44], "PBEsol": [1.47, 1.47], "LDA": [1.32, 1.32]}}, "soft_mode_along_a_b_c_per_cm": {"r²SCAN+rVV10": [191, 191, 119], "PBEsol": [185, 185, 116], "LDA": [191, 191, 126]}, "its_share_of_the_ions'_permittivity": {"r²SCAN+rVV10": [0.27, 0.27, 0.68], "PBEsol": [0.27, 0.27, 0.67], "LDA": [0.27, 0.27, 0.66]}, "the_cell's_lowest_and_highest_optical_vibration_per_cm": {"PBEsol": [92, 658]}, "gap_eV": {"r²SCAN+rVV10": 5.06, "PBEsol": 4.51, "LDA": 4.48, "HSE06": 6.36, "dielectric-dependent hybrid": 6.69}, "dielectric-dependent_hybrid's_share_of_exact_exchange": 0.21, "space_group": {"r²SCAN+rVV10": "Pnma", "PBEsol": "Pnma", "LDA": "Pnma"}, "a_b_c_A": {"r²SCAN+rVV10": [3.931, 3.931, 3.939], "PBEsol": [3.917, 3.917, 3.935], "LDA": [3.887, 3.887, 3.89]}, "angles_deg": {"r²SCAN+rVV10": [90.0, 90.0, 93.1], "PBEsol": [90.0, 90.0, 93.0], "LDA": [90.0, 90.0, 93.1]}, "volume_per_formula_unit_A3": {"r²SCAN+rVV10": 60.78, "PBEsol": 60.29, "LDA": 58.68}, "mean_polar_shift_of_Sc_along_a_b_c_A": {"r²SCAN+rVV10": [0.0, 0.0, 0.0], "PBEsol": [0.0, 0.0, 0.0], "LDA": [0.0, 0.0, 0.0]}, "mean_angle_at_the_anions_that_join_octahedra_deg": {"r²SCAN+rVV10": 139.7, "PBEsol": 139.5, "LDA": 139.7}, "what_explains_them_in_r²SCAN+rVV10": {"by_element": {"Y": {"mean_bond_A": 2.326, "shortest_bond_A": 2.22, "coordination": 5.9, "largest_shift_A": 0.38, "mean_PBEsol_born_charge_along_a_b_c_e": [3.97, 3.97, 3.46]}, "Sc": {"mean_bond_A": 2.094, "shortest_bond_A": 2.075, "coordination": 6.0, "largest_shift_A": 0.0, "mean_PBEsol_born_charge_along_a_b_c_e": [4.09, 4.09, 3.89]}, "O": {"largest_shift_A": 0.77, "mean_PBEsol_born_charge_along_a_b_c_e": [-2.69, -2.69, -2.45]}}, "framework's_bonds": {"ideal": 24, "lost": 0, "new": 0}, "valence_edge": {"over_the_mean_potential_at_the_oxygen_cores_eV": 121.57, "elements'_shares": {"O": 0.95}}, "conduction_edge": {"over_the_mean_potential_at_the_oxygen_cores_eV": 126.63, "elements'_shares": {"Sc": 0.8, "Y": 0.12, "O": 0.08}}}, "second_code": {"method": "PBEsol in Quantum ESPRESSO 7.5, with PseudoDojo's norm-conserving potentials at 100 Ry, on VASP's PBEsol structure and k-points. It has its own optical permittivity, Born charges and forces, with the ions free only along VASP's responses to fields. A negative inverse means that this structure is unstable there.", "1000_over_each_principal_static_permittivity": {"VASP": [29.1, 39.0, 44.9], "Quantum ESPRESSO": [28.9, 38.7, 44.8]}, "mean_optical_permittivity": {"VASP": 4.76, "Quantum ESPRESSO": 4.73}, "its_pressure_less_VASP's_GPa": -0.4}, "wholly_in_r²SCAN+rVV10": {"method": "The same structure and force constants, with r²SCAN+rVV10's own optical permittivity and Born charges, from finite fields on a k-mesh of their own. In tests in PBEsol, such meshes made the optical permittivity 2 to 3% too low.", "static_permittivity_along_a_b_c": [21.8, 21.8, 32.0], "optical_permittivity_along_a_b_c": [4.43, 4.43, 4.2]}, "r²SCAN+rVV10_structure": {"cell_A": [[3.825, 3.825, 0.0], [4.035, -4.035, 0.0], [0.0, 0.0, -7.878]], "fractional_positions": {"Y": "0.9807 0.0637 0.5000; 0.0193 0.9363 0.0000; 0.5193 0.5637 0.5000; 0.4807 0.4363 0.0000", "Sc": "0.0000 0.5000 0.7500; 0.0000 0.5000 0.2500; 0.5000 0.0000 0.7500; 0.5000 0.0000 0.2500", "O": "0.1287 0.4439 0.5000; 0.8713 0.5561 0.0000; 0.1902 0.1935 0.8171; 0.3713 0.9439 0.5000; 0.1902 0.1935 0.1829; 0.6287 0.0561 0.0000; 0.3098 0.6935 0.8171; 0.3098 0.6935 0.1829; 0.6902 0.3065 0.6829; 0.8098 0.8065 0.6829; 0.6902 0.3065 0.3171; 0.8098 0.8065 0.3171"}}, "run_times": ["a search with the learned potential PET-MAD, 3 runs (10 to 20 atoms): 30 to 174 s each on 16 vCPUs (AMD EPYC, Intel Xeon).", "PBEsol permittivity and Born charges by perturbation theory in Quantum ESPRESSO (20 atoms): 1,253 s on 16 vCPUs (AMD EPYC).", "PBEsol forces on displaced atoms in Quantum ESPRESSO, 3 runs (20 atoms): 268 to 311 s each on 16 vCPUs (AMD EPYC).", "a relaxation with the learned potential PET-MAD (20 atoms): 47 s on 8 vCPUs (AMD EPYC)."]}